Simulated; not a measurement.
{"formula": "Rb2Na3ReO6", "space_group": "C2/m", "property": "point defect", "of": {"defect": "Rb on Na's site", "site": ["Na", "2a", 0, 0, 0]}, "method": {"name": "r²SCAN supercell at one k-point, searched from several starting structures in PBEsol, relaxed in VASP, given its energies by single points in our DFT code, corrected for its size, and set against HSE06's band edges", "program": "VASP 6.6.1 for the supercells' structures, with our DFT code for their energies, our DFT code for the band edges and the permittivity, and pydefect 0.10.1 for the correction", "known_error": "This sort of defect wasn't checked systematically, but donors' levels deeper than 0.1 eV were 0.4 eV from measured ones on average, and anion vacancies' 0.6 eV; formation energies were 0.5 eV off for Schottky and Frenkel pairs, nearly all in halides, and a like calculation of neutral oxygen vacancies was 0.8 eV off. All those tests but the oxygen vacancies' had VASP's energies for the supercells, and not our DFT code's. The cells weren't relaxed again in our DFT code, which would usually change the energies only slightly."}, "notes": ["O₂ is taken as no richer than at 1000 K and 1 bar, and all else is at 0 K.", "An electron that might trap itself beside it wasn't sought. Only the nearest neighbours are listed, so longer bonds may be left out. HSE06 often makes so wide a gap too narrow, by a few tenths of an eV or, in the widest, by over 2 eV, so levels may lie further from one edge or both than is given, and one just inside the true gap may be missed. The edges' error also passes into the formation energies of charged states, and of those with a shallow or localised carrier.", "The remaining notes are on the crystal's structure and ground state.", "The gap in r²SCAN is typically 20 to 30% too narrow, by our tests."], "caution": "Some of these results are doubtful; see the notes after them.", "structure": {"cell": {"a": 5.78, "b": 10.392, "c": 6.466, "beta": 115.15}, "sites": [["Rb", "4g", 0, 0.3251, 0], ["Na", "2a", 0, 0, 0], ["Na", "4h", 0, 0.1659, 0.5], ["Re", "2d", 0, 0.5, 0.5], ["O", "4i", 0.3033, 0, 0.6673], ["O", "8j", 0.2179, 0.371, 0.6952]], "relaxed_in": "r²SCAN", "starting_structure": "a calculated one from the Open Quantum Materials Database"}, "values": {"host_band_gap_eV": 3.54, "stable_charges": null, "transition_levels": null, "formation_energy_with_fermi_level_at_valence_band_top_eV": {"0": 0.16}, "formation_energy_with_fermi_level_in_mid_gap_eV": 0.16, "growth_for_these_energies": {"favours_the_defect": "most", "chemical_potentials_from_elements_at_0_K_eV": {"Rb": 0.0, "Na": -0.33}, "in_equilibrium_with": ["the phases into which the crystal would decompose, in its place", "solid Na₅ReO₆ from the Materials Project", "solid Rb₅ReO₆ (structure by analogy)"]}}, "ground_state": {"method": "r²SCAN", "program": "our DFT code", "energy_above_hull_meV_per_atom": 43, "magnetic_order": "none"}, "notes_on_the_results": {"notes": ["Charges from +2 to −2 were calculated, in a supercell of 48 atoms whose images lie 9.6 Å apart. There, at one mean-value k-point, away from Γ, VASP relaxed 16 defect structures with PBEsol, and then, with r²SCAN, the best at each charge that the defect held. A relaxation stops, often at its first step in the second functional, once it is predicted to gain under 4 meV more in the first or 8 meV in the second, and that gain is counted. One that runs out of steps may have up to 50 meV left. The size correction (after Kumagai and Oba) uses a static permittivity of 10.0 to 17.6 by axis. Of two sites it is on the one that is lowest at a charge of 0, by 0.21 eV in PBEsol. Its other charges were started only there, and on another site its levels may differ.", "Aligned by the mean electrostatic potential, HSE06's valence-band top lies 0.73 eV below r²SCAN's, and its conduction-band bottom 0.31 eV above r²SCAN's, whose gap is 2.50 eV with the supercell's settings. These values leave out spin–orbit coupling, which narrows the ground state's gap by 0.05 eV. Unless it is said below, a deep level stays put while those edges move, so its depth changes by that edge's shift.", "The formation energies and levels are from single points in our DFT code with r²SCAN, at the same k-point, on the structures that VASP relaxed: the perfect cell's and the defect's at charges of +2, +1 and 0, and also as the trapped hole distorts it. The elements' energies are our DFT code's too, as the chemical potentials are. The structures, the spins, the orbitals that decide which states count and the relaxation that follows a capture are VASP's. So are r²SCAN's own gap and band edges above, and the energy by which the perfect crystal traps a carrier, which therefore compares only roughly with the energies here.", "At a charge of 0, it has 5 O at 2.63 to 3.18 Å, where Na had 5 O at 2.37 to 3.30 Å. At a charge of +1 the defect has the localised hole. 65% of its orbital is on one O, with 23% on another O nearby. The first O's bond to Re, of 1.91 Å, lengthens by 0.14 Å, its 2 bonds to Na, of 2.34 to 2.45 Å, lengthen by 0.05 Å, and its 3 bonds to Rb, of 2.63 to 2.94 Å, lengthen by between 0.07 and 0.13 Å.", "At a charge of +2 it or the atoms near it can rearrange, but the best such structure that was found didn't come out stable: it has 5 O at 2.54 to 2.62 Å, where Na had 4 O at 2.37 Å, and lies 0.8 Å off the site, and two O have formed a bond of 1.52 Å.", "These energies put the crystal 43 meV per atom above its competing phases of other formulas, so it is taken as level with them, which narrows the chemical potentials' range or fixes them.", "The following capture's numbers are only for information, and aren't settled, since the energy of one of its two charges isn't. At a charge of +1 the defect can capture an electron from the conduction-band bottom, which frees 2.46 eV. The atoms then move, by 3.9 amu^½ Å in mass-weighted distance, and give 1.38 eV to phonons, so the emission peaks at 1.08 eV. Of that relaxation, 0.41 eV is the correction for the cell's size, mostly for the ions' polarisation beyond it. The motion and its forces are only those within the cell. By the forces that set off that motion, the phonons' mean energy is 52 meV, and so the Huang–Rhys factor is 27. That makes the band 0.63 eV wide at half its height in the cold, and 0.72 eV at 300 K. The two states' parabolas cross 0.21 eV up, which is the classical barrier to capture without light. Any error in HSE06's gap passes into these energies.", "A hole traps itself beside it by 1.06 eV, and in the perfect crystal by 1.04 eV, both by VASP, so the defect hardly binds it, and the energy and levels at a charge of +1 aren't counted.", "These numbers aren't settled, and are only for information. A localised carrier's energy is from an orbital of the distorted cell without it, and moves with its band edge from r²SCAN to HSE06. Counted from the valence-band top, the runs put the level (+1/0) at 1.08 eV.", "At one or more charges, the potentials at the distant atoms, on which the correction for the supercell's size is aligned, disagree among themselves. So that correction is unusually uncertain there, and the values that it's likeliest to spoil aren't given.", "With two or more holes, this defect may have a lower structure than the search found, since the atoms around it can then bond or move in more ways than were tried. So the values that this is likeliest to change aren't given, and the others are for the structures that were found."]}, "run_times": {"this_property": ["Our DFT code, r²SCAN single point (12 atoms, 4×4×4 k-mesh): 11 s on 4 vCPUs (Intel Xeon).", "Our DFT code, HSE06 single point (12 atoms, 4×4×4 k-mesh): 22 s on 16 vCPUs (AMD EPYC).", "Our DFT code, r²SCAN single point with band energies (12 atoms, 5×5×5 k-mesh, bands at 4 k-points): 13 s on 4 vCPUs (Intel Xeon).", "Our DFT code, r²SCAN DFPT Γ-point phonons, permittivity and Born charges with their ground state (12 atoms, 100 k-points, further k-points of its own for the field's response): 41 s on 16 vCPUs (Intel Xeon).", "pydefect, finite-size charge corrections, 18 runs: 2 to 3 s each on 4 vCPUs, summing to 44 s.", "Our DFT code, r²SCAN single point, 5 runs (48 atoms, 1 k-point): from 15 s (charged cell) to 30 s (spin-polarised, charged cell) on 4 vCPUs (Intel Xeon), summing to 1.8 min.", "Our DFT code, r²SCAN single point with band energies (12 atoms, 5×5×5 k-mesh, bands at 14 k-points): 19 s on 4 vCPUs (Intel Xeon).", "Its runs, timed or not, include those on the perfect crystal, and any on an element, but not those behind its hull of competing phases."]}}